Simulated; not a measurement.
{"formula": "MnFe3P2", "space_group": "Pmc2_1", "property": "plasma frequency and Fermi velocity", "method": {"name": "r²SCAN", "program": "The DFT code and BoltzTraP2 26.3.1", "known_error": "In our tests on 28 metals, its plasma frequencies missed the measured ones by 13% in the median and were mostly too high, most of all in the magnets Fe and FeSn, at 1.7 and 2.6 times the measured."}, "notes": ["BoltzTraP2 interpolated the bands from 630 irreducible k-points. The sums over the Fermi surface are at 300 K, without spin–orbit coupling. The plasma frequency is Drude's, unscreened. All electrons are taken to have one mean free path λ, which isn't calculated. Correlations that make electrons heavier are left out.", "These are the figures of the magnetic order that is given, and can change much with that order.", "The remaining notes are on the crystal's structure and ground state.", "r²SCAN puts the magnetic metals Cr, Fe and Co too low in energy beside many of their compounds, so one that has been made can seem unstable, most of all where that element is among its competing phases.", "r²SCAN can give a metal moments that are too large, or that the real one lacks, and can choose the wrong order."], "structure": {"cell": {"a": 3.495, "b": 6.593, "c": 5.899}, "sites": [["Mn", "2a", 0, 0.0781, 0], ["Fe", "2a", 0, 0.3158, 0.3706], ["Fe", "2b", 0.5, 0.1871, 0.6709], ["Fe", "2b", 0.5, 0.4229, 0.0435], ["P", "2a", 0, 0.3744, 0.7431], ["P", "2b", 0.5, 0.1243, 0.2986]], "relaxed_in": "r²SCAN", "starting_structure": "a guess, made by putting other elements into another crystal's structure, and relaxing or resizing it with learned potentials"}, "values": {"plasma_frequency_eV": 1.85, "rms_fermi_velocity_1e5_m_per_s": 1.64, "resistivity_times_mean_free_path_1e-16_ohm_m2": 26.5, "lowest_plasma_frequency_eV": 1.75, "highest_plasma_frequency_eV": 1.91, "resistivity_times_mean_free_path_along_best_axis_1e-16_ohm_m2": 26.0, "resistivity_times_mean_free_path_along_worst_axis_1e-16_ohm_m2": 26.9, "spin_polarisation_of_current_percent": -25}, "ground_state": {"method": "r²SCAN", "program": "dft", "energy_above_hull_meV_per_atom": 27, "magnetic_order": "ferromagnetic"}, "notes_on_the_results": {"notes": ["The plasma frequency is 1.91 eV along b, 1.89 along c and 1.75 along a, with a root mean square of 1.85.", "The resistivity times λ is 26.0 × 10⁻¹⁶ Ω m² along c, 26.7 along a and 26.9 along b, with a harmonic mean of 26.5.", "The mean plasma frequency is 1.13 eV for the majority spin and 1.47 eV for the minority spin, which add in squares. In these sums the two spins have 0.08 and 0.47 states per eV and atom, with root-mean-square velocities of 2.58 and 1.41 × 10⁵ m/s. With one relaxation time, the current's spin polarisation is 25%, in favour of the minority spin."]}, "run_times": {"this_property": ["r²SCAN single point with band energies, 6 runs (12 atoms, 600 k-points, spin-polarised): from 30 s (bands at 105 k-points) to 84 s (bands at 320 k-points) on 16 vCPUs (AMD EPYC), summing to 5.5 min.", "BoltzTraP2, band interpolation and Boltzmann transport, 3 runs (12 atoms): from 4 s (14 bands, 105 irreducible k-points) to 7 s (15 bands, 630 irreducible k-points) on 4 vCPUs (AMD EPYC), summing to 16 s.", "Together these used 88 vCPU-minutes."]}}